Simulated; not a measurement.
{"material": "amorphous Al₄₅Y₃₇Si₁₈ oxynitride with 31% N", "family": "silicate glasses and oxynitrides", "design": {"base": "Al", "second": "Si", "second_percent": 18, "third": "Y", "third_percent": 37, "fourth": null, "fourth_percent": 0, "nitrogen": 31}, "nominal_atomic_percent": {"Al": 18.93, "N": 17.96, "O": 39.97, "Si": 7.57, "Y": 15.57}, "method": "One cell of this glass, which learned potentials quenched from the melt and DFT then relaxed. One cell's values scatter about the glass's. Springs kept the hot anions from pairing. So fast a quench leaves more disorder than a real glass has, and the composition may really crystallise or unmix. VASP then calculated the cells in r²SCAN+rVV10 at one k-point, without spin. A cell counts as relaxed if no force is over 0.15 eV/Å. A learned potential proposes how the ions follow a strain or a field, and directions in which it slides are pinned. That can leave one cell's modulus a fifth too high. The moduli are Voigt's averages, an upper bound. Neighbours are counted within 1.32 times the cation's usual distance to its three nearest anions, and their means are over the cations. The mean bond length averages each kind of bond's median. The formation energy is from the elements' crystals and molecules, whose runs had their own cutoff and k-meshes, with no correction. The electrons' responses are plain r²SCAN's. The spectrum is of independent electrons on a finer mesh, with the empty bands raised by HSE06's shift. Tauc's line is fitted where α is 30,000 to 200,000 per cm, and no gap is given where it ends well below the cells' lowest transitions. The index is at 633 nm, from ε∞ in a finite field, with that spectrum's dispersion.", "check_against_measurements": {"summary": "Against measurements on dense films and bulk glasses of oxides and oxynitrides, this method's mean error, and its root-mean-square error in a change, were: density 1% low and 5% (45 cases); Young's modulus 18% low and 21% (29 cases); index 1% high and 3% (34 cases); dielectric constant κ 3% low and 37% (76 cases); Tauc gap 13% low and 23% (31 cases, and 1 with no value). Over amorphous materials of all sorts, they were 1% high and 2% for 50 bond lengths, and 1% high and 13% for 53 coordination numbers. No formation energy or thermal conductivity was compared.", "properties": {"density": {"bar": "met", "least_change_taken_as_resolved": "12%"}, "Young's modulus": {"bar": "missed, with an error in a change of 21% (23% among films), against a bar of 11% and 64% for predicting no change", "least_change_taken_as_resolved": "26%"}, "refractive index": {"bar": "missed, with an error in a change of 4.1% among films, against a bar of 3.5% and 19% for predicting no change", "least_change_taken_as_resolved": "7%"}, "dielectric constant κ": {"bar": "missed, with an error in a change of 37% (45% among films), against a bar of 15% and 90% for predicting no change", "least_change_taken_as_resolved": "57%"}, "Tauc gap": {"bar": "missed, with an error in a change of 23%, against a bar of 9% and 39% for predicting no change", "least_change_taken_as_resolved": "26%"}, "mean bond length": {"bar": "missed, with an error in a change of 2.7% among films, against a bar of 2% and 22% for predicting no change", "least_change_taken_as_resolved": "4%"}, "mean coordination number": {"bar": "missed, with an error in a change of 13% (15% among films), against a bar of 10% and 69% for predicting no change", "least_change_taken_as_resolved": "17%"}}}, "atoms_in_the_cell": {"Al": 18, "N": 17, "O": 38, "Si": 7, "Y": 15}, "density_g_per_cm3": 4.118, "youngs_modulus_gpa": 154.958, "mean_coordination": 5.1, "mean_bond_length_angstrom": 2.069, "formation_energy_ev_per_atom": -2.813, "bulk_modulus_gpa": 115.268, "shear_modulus_gpa": 60.723, "failures": [], "structure_from_the_learned_potential": {"cubic_cell_side_angstrom": 10.499, "positions_angstrom": {"Al": [[2.555, 7.36, 1.331], [10.443, 7.678, 2.755], [0.964, 5.69, 5.674], [3.715, 6.416, 4.11], [5.572, 4.558, 5.68], [2.332, 5.5, 8.319], [4.722, 8.605, 2.015], [2.896, 3.284, 7.296], [9.213, 2.01, 8.858], [4.845, 5.402, 8.507], [7.618, 3.884, 7.561], [10.288, 4.471, 8.249], [5.72, 1.367, 2.303], [3.407, 0.815, 1.148], [2.266, 0.695, 9.232], [5.964, 7.978, 5.672], [5.546, 0.516, 5.227], [1.458, 5.15, 2.866]], "N": [[8.504, 1.279, 5.161], [6.085, 7.448, 2.122], [3.737, 0.502, 5.07], [2.538, 1.493, 7.578], [5.982, 1.841, 4.026], [8.075, 9.607, 1.594], [3.622, 6.778, 8.192], [1.418, 4.419, 7.062], [8.487, 5.196, 8.868], [4.237, 7.453, 5.499], [6.162, 5.056, 7.338], [0.816, 7.835, 1.181], [3.111, 9.329, 7.395], [2.919, 5.589, 1.676], [5.316, 0.691, 7.169], [3.563, 4.048, 8.91], [7.944, 7.335, 10.42]], "O": [[2.369, 5.303, 4.486], [1.602, 7.288, 6.441], [3.845, 8.227, 0.491], [7.22, 6.792, 5.217], [0.019, 9.306, 3.284], [10.436, 3.667, 4.347], [0.926, 5.572, 9.349], [10.309, 3.195, 9.67], [8.763, 7.141, 2.497], [10.242, 1.768, 2.295], [6.564, 9.568, 5.103], [8.937, 8.774, 6.76], [0.49, 10.188, 5.661], [5.008, 5.071, 3.99], [4.891, 10.345, 1.987], [1.881, 3.365, 2.62], [4.145, 3.497, 6.029], [1.073, 9.957, 9.508], [2.033, 1.681, 0.192], [5.731, 5.813, 9.966], [9.71, 5.784, 6.218], [0.331, 6.353, 3.854], [7.384, 2.385, 8.602], [7.449, 4.795, 0.918], [6.283, 8.293, 7.46], [8.01, 3.435, 3.213], [6.906, 1.611, 1.046], [2.223, 10.484, 2.117], [4.285, 2.305, 1.79], [0.053, 4.753, 1.603], [7.232, 3.709, 5.57], [1.507, 1.667, 4.357], [3.311, 7.923, 3.015], [3.952, 0.368, 9.911], [9.629, 0.653, 7.849], [6.716, 10.301, 9.627], [9.324, 3.239, 7.35], [9.01, 1.03, 10.421]], "Si": [[3.202, 7.708, 6.808], [7.597, 7.952, 1.513], [0.633, 2.583, 3.345], [3.608, 0.369, 6.774], [7.532, 2.458, 4.458], [7.637, 0.224, 0.43], [7.386, 5.768, 10.077]], "Y": [[7.494, 10.338, 7.46], [4.76, 8.832, 9.08], [0.035, 1.858, 6.094], [1.888, 3.819, 0.316], [8.027, 6.843, 7.283], [5.299, 5.374, 1.716], [5.268, 1.95, 9.0], [2.091, 9.819, 4.153], [10.001, 6.392, 0.243], [0.487, 9.247, 7.514], [8.86, 9.705, 4.602], [3.584, 2.677, 4.066], [0.273, 10.261, 1.096], [8.851, 3.098, 1.18], [8.704, 5.396, 4.222]]}}, "structure_relaxed_by_dft": {"cubic_cell_side_angstrom": 10.489, "positions_angstrom": {"Al": [[2.553, 7.343, 1.316], [10.421, 7.648, 2.76], [0.99, 5.68, 5.651], [3.728, 6.41, 4.115], [5.553, 4.521, 5.679], [2.304, 5.509, 8.274], [4.716, 8.601, 2.017], [2.891, 3.27, 7.291], [9.235, 2.053, 8.849], [4.815, 5.394, 8.509], [7.594, 3.879, 7.554], [10.234, 4.595, 8.072], [5.718, 1.37, 2.301], [3.402, 0.814, 1.146], [2.253, 0.698, 9.226], [5.984, 7.988, 5.66], [5.547, 0.528, 5.23], [1.463, 5.129, 2.85]], "N": [[8.498, 1.278, 5.177], [6.086, 7.447, 2.112], [3.737, 0.498, 5.057], [2.513, 1.481, 7.564], [5.982, 1.852, 4.026], [8.1, 9.591, 1.562], [3.614, 6.774, 8.178], [1.443, 4.398, 7.012], [8.42, 5.165, 8.843], [4.266, 7.441, 5.495], [6.126, 5.038, 7.333], [0.807, 7.798, 1.188], [3.113, 9.322, 7.375], [2.9, 5.565, 1.635], [5.31, 0.719, 7.166], [3.525, 4.051, 8.905], [7.932, 7.316, 10.39]], "O": [[2.38, 5.296, 4.452], [1.63, 7.282, 6.389], [3.842, 8.227, 0.494], [7.281, 6.834, 5.221], [0.009, 9.275, 3.289], [10.431, 3.676, 4.358], [0.838, 5.703, 9.197], [10.303, 3.264, 9.651], [8.751, 7.109, 2.479], [10.216, 1.757, 2.313], [6.57, 9.578, 5.103], [8.933, 8.773, 6.814], [0.479, 10.16, 5.674], [5.022, 5.064, 3.992], [4.89, 10.341, 1.985], [1.875, 3.34, 2.611], [4.133, 3.466, 6.015], [1.082, 9.935, 9.52], [2.017, 1.67, 0.202], [5.71, 5.776, 9.969], [9.746, 5.736, 6.356], [0.31, 6.338, 3.89], [7.385, 2.367, 8.589], [7.437, 4.787, 0.931], [6.266, 8.31, 7.45], [8.01, 3.442, 3.221], [6.908, 1.616, 1.049], [2.23, 10.46, 2.123], [4.286, 2.307, 1.771], [0.047, 4.73, 1.631], [7.236, 3.71, 5.577], [1.499, 1.651, 4.37], [3.318, 7.882, 3.008], [3.94, 0.372, 9.9], [9.654, 0.668, 7.862], [6.716, 10.302, 9.619], [9.306, 3.236, 7.333], [9.019, 1.052, 10.406]], "Si": [[3.22, 7.706, 6.791], [7.597, 7.943, 1.499], [0.627, 2.575, 3.358], [3.606, 0.375, 6.763], [7.532, 2.456, 4.465], [7.647, 0.236, 0.423], [7.365, 5.742, 10.065]], "Y": [[7.494, 10.375, 7.465], [4.753, 8.821, 9.075], [0.06, 1.85, 6.122], [1.861, 3.801, 0.28], [7.991, 6.864, 7.33], [5.288, 5.362, 1.713], [5.275, 1.955, 9.018], [2.076, 9.794, 4.163], [9.979, 6.342, 0.25], [0.498, 9.21, 7.536], [8.872, 9.677, 4.648], [3.575, 2.665, 4.045], [0.275, 10.248, 1.106], [8.85, 3.09, 1.184], [8.692, 5.373, 4.239]]}}, "run_times": ["melt and quench on the learned potential PET-MAD-S 1.6 (with VASP's single points, to correct its pressure), 6 runs (95 to 100 atoms): 6,523 to 12,096 s each on 4 vCPUs (AMD EPYC).", "r²SCAN+rVV10 relaxation in VASP, 6 runs (95 to 100 atoms): 328 to 1,063 s each on 16 vCPUs (AMD EPYC, Intel Xeon).", "r²SCAN response to a field in VASP, 4 runs (95 to 100 atoms): 814 to 2,170 s each on 16 vCPUs (AMD EPYC, Intel Xeon).", "r²SCAN+rVV10 force constants in VASP, 4 runs (95 to 100 atoms): 464 to 893 s each on 16 vCPUs (AMD EPYC).", "r²SCAN+rVV10 elastic constants in VASP, 6 runs (95 to 100 atoms): 725 to 1,142 s each on 16 vCPUs (AMD EPYC).", "HSE06 levels in VASP, 4 runs (95 to 100 atoms): 112 to 223 s each on 16 vCPUs (AMD EPYC, Intel Xeon).", "r²SCAN optical spectrum in VASP, 4 runs (95 to 100 atoms): 578 to 879 s each on 16 vCPUs (AMD EPYC, Intel Xeon)."]}